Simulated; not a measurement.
{"formula": "HfBr2Cl6", "space_group": "C2/c", "property": "effective masses", "method": {"name": "r²SCAN+rVV10 without spin–orbit coupling or phonons, as the bare bands' conductivity masses, averaged over each edge's carriers at 300 K", "program": "The DFT code and BoltzTraP2 26.3.1"}, "notes": ["A carrier's mass is the harmonic mean over directions.", "The distance to the next band is the least at one k-point, among the states within 0.1 eV of the edge.", "Coordinates of k are in the reciprocal axes of the conventional cell.", "The remaining notes are on the crystal's structure and ground state.", "The gap of a halide in r²SCAN+rVV10 is typically 25 to 35% too narrow, by our tests."], "caution": "Some of these results are doubtful; see the notes after them.", "structure": {"cell": {"a": 14.331, "b": 11.942, "c": 6.789, "beta": 115.18}, "sites": [["Hf", "4e", 0, 0.091, 0.25], ["Br", "8f", 0.1339, 0.5005, 1.0012], ["Cl", "8f", 0.0982, 0.0709, 0.6569], ["Cl", "8f", 0.1224, 0.2165, 0.2483], ["Cl", "8f", 0.1338, 0.36, 0.7558]], "relaxed_in": "r²SCAN+rVV10", "starting_structure": "a calculated one from the Alexandria database"}, "values": {"electron_mass_mₑ": 7.9, "electron_masses_by_direction_mₑ": {"at 2° from c": 3.4, "along b": 21, "at 2° from the normal to the bc plane": 26}, "electron_density_of_states_mass_mₑ": 9.5, "effective_density_of_conduction_states_at_300_K_per_cm3": 7.3e+20, "conduction_bottom_at": "near k = (0.57, 0, −0.46)", "distance_to_the_next_conduction_band_eV": 0.0, "hole_mass_mₑ": 4.8, "hole_masses_by_direction_mₑ": {"along c": 2.0, "normal to the bc plane": 10, "along b": 31}, "hole_density_of_states_mass_mₑ": 4.7, "effective_density_of_valence_states_at_300_K_per_cm3": 2.5e+20, "valence_top_at": "Γ", "distance_to_the_next_valence_band_eV": 0.21}, "ground_state": {"method": "r²SCAN+rVV10", "program": "dft", "energy_above_hull_meV_per_atom": 41, "magnetic_order": "none"}, "notes_on_the_results": {"notes": ["The remaining notes are on the crystal's structure and ground state.", "The crystal's relaxation moved far from the starting structure."], "on_the_method": {"known_error": "We have no test on bands as narrow as its electrons' and holes', whose masses depend strongly on the functional, and whose real carriers often hop as small polarons."}}, "run_times": {"this_property": ["r²SCAN+rVV10 single point with band energies, 5 runs (18 atoms, 24 k-points): from 4 s (bands at 27 k-points) to 27 s (bands at 320 k-points) on 16 vCPUs, summing to 73 s.", "r²SCAN+rVV10 single point with band energies (18 atoms, 24 k-points, bands at 1 k-point): 21 s on 4 vCPUs (Intel Xeon).", "BoltzTraP2, band interpolation and Boltzmann transport (18 atoms, 8 bands, 249 irreducible k-points): 5 s on 4 vCPUs (AMD EPYC).", "Together these used 21 vCPU-minutes."]}}